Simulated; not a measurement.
{"formula": "ScHfCo2Al4", "space_group": "Amm2", "property": "electric field gradients and quadrupole couplings", "method": {"name": "r²SCAN", "program": "dft", "known_error": "In our tests on 74 crystals, 83 quadrupole couplings of various elements lay typically 10% from the measured ones, and within 25% four times in five, though small ones can be far off."}, "notes": ["The gradients are for atoms at rest. Vzz is the tensor's principal value of largest size. A coupling is the size of eQVzz/h, for the isotope's tabulated quadrupole moment Q (Stone, IAEA, INDC(NDS)-0833, 2021). A site's number counts its element's sites in the structure's order.", "Spin–orbit coupling is left out, which can move the gradients at and beside Hf. In our tests it moved some heavy elements' by next to nothing, and Bi's in Bi₂Se₃ by over half.", "The remaining notes are on the crystal's structure and ground state.", "r²SCAN puts the magnetic metals Cr, Fe and Co too low in energy beside many of their compounds, so one that has been made can seem unstable, most of all where that element is among its competing phases."], "caution": "Some of these results are doubtful; see the notes after them.", "structure": {"cell": {"a": 6.703, "b": 3.953, "c": 9.336}, "sites": [["Sc", "2a", 0, 0, 0], ["Hf", "2b", 0.5, 0, 0.1324], ["Co", "2a", 0, 0, 0.276], ["Co", "2b", 0.5, 0, 0.8557], ["Al", "4c", 0.198, 0, 0.7156], ["Al", "4c", 0.3027, 0, 0.4176]], "relaxed_in": "r²SCAN", "starting_structure": "a calculated one from the Open Quantum Materials Database"}, "values": {"sites": {"Sc": {"Vzz_1e21_V_per_m2": -3.95, "asymmetry": 0.54, "isotope": "45Sc", "quadrupole_coupling_size_MHz": 21.0, "highest_NQR_line_MHz": 4.37}, "Hf": {"Vzz_1e21_V_per_m2": -25.6, "asymmetry": 0.59, "isotope": "177Hf", "quadrupole_coupling_size_MHz": 2084, "highest_NQR_line_MHz": 430}, "Co1": {"Vzz_1e21_V_per_m2": 1.24, "asymmetry": 0.8, "isotope": "59Co", "quadrupole_coupling_size_MHz": 12.6, "highest_NQR_line_MHz": 2.52}, "Co2": {"Vzz_1e21_V_per_m2": -1.62, "asymmetry": 0.99, "isotope": "59Co", "quadrupole_coupling_size_MHz": 16.4, "highest_NQR_line_MHz": 3.15}, "Al1": {"Vzz_1e21_V_per_m2": 2.11, "asymmetry": 0.17, "Vzz_axis": "along c", "isotope": "27Al", "quadrupole_coupling_size_MHz": 7.49, "highest_NQR_line_MHz": 2.23}, "Al2": {"Vzz_1e21_V_per_m2": 1.83, "asymmetry": 0.15, "Vzz_axis": "at 62° to its shortest bond (to Co)", "isotope": "27Al", "quadrupole_coupling_size_MHz": 6.5, "highest_NQR_line_MHz": 1.94}}}, "ground_state": {"method": "r²SCAN", "program": "dft", "energy_above_hull_meV_per_atom": 33, "magnetic_order": "none"}, "notes_on_the_results": {"notes": ["By Löwdin's projections, Al1's p orbital along the axis of Vzz holds 0.77 electrons, and the two across it 0.85 each on average; Al2's p orbital along the axis of Vzz holds 0.78 electrons, and the two across it 0.84 each on average. These counts move charge from anions to cations, so they compare only between sites with like neighbours, and to about 0.03 electron. In our tests an imbalance of under 0.2 electron followed the gradient poorly.", "At Sc, Hf, Co1 and Co2, a coarser mesh of k-points may change the gradient by up to a quarter, or by 0.04 × 10²¹ V/m² where it is small.", "Where the asymmetry is near 1, Vzz's sign and axis say little."]}, "run_times": {"this_property": ["r²SCAN single point with electric field gradients, 2 runs (8 atoms): 23 s (1,470 k-points) and 41 s (3,240 k-points) on 16 vCPUs (AMD EPYC).", "r²SCAN single point (8 atoms, 800 k-points): 58 s on 4 vCPUs (AMD EPYC).", "Together these used 21 vCPU-minutes."]}}